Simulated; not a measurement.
{"material": "amorphous SiO₂/largely crystalline HfO₂ with an oxide layer of 75% Sn and 25% Tm", "family": "dipole layers between amorphous silica and largely crystalline hafnia", "design": {"dopant": "Sn", "codopant": "Tm", "share": 25}, "added_cations_1e14_per_cm2": {"Sn": 5.44, "Tm": 1.81}, "method": "Learned potentials made this structure. NEP89 quenched the two films, and PET-MAD relaxed them, and then, with every mass set to 25 u, melted the middle of the stack at 5000 K, held it at 3200 K for 4.5 ps, cooled it to 1400 K in 9 ps and then to 100 K, and relaxed it. r²SCAN in our DFT code at 500 eV (PAW, Γ point, dipole correction) then relaxed it for up to 12 steps, towards 0.12 eV/Å. Atoms tagged 0 stayed where the potentials put them, and those tagged 2 moved as one body. The undoped stacks' and crystalline oxides' values were calculated beforehand in our DFT code, with the same PAW files. A threshold shift is the vacuum step of a blank, which is the same stack with a layer of HfO₂, less this stack's. The learned potential is poor for open 4f shells, so it melted Lu in place of Tm, and only the DFT relaxation tells the two apart. There Tm is trivalent, with its 4f electrons held in the core, so their levels are left out of the gap.", "check_against_measurements": "This method missed its check: for six elements, differences between mean shifts were 0.32 V off, where 0.25 was allowed and predicting no change gives 0.44. That supports a large change's direction, and not its size. The other quantities are unchecked. No measured shift was compared for Sn. No measured shift was compared for Tm.", "limits": "There is no silicon channel, gate metal or fixed charge, and the layer was put at the interface by hand. The potentials have no explicit long-range electrostatics. PET-MAD's energies favour large dipoles more than r²SCAN's do, so it probably exaggerates differences between layers. The slab's free faces can set its gap. The melt's height is fixed by an assumed volume for each oxide, which the added thickness mostly repeats.", "note": "This is one small glass. Its step scatters from glass to glass by 0.6 to 1.2 V, depending on the layer, so only the mean of many is a prediction. A state's shares are as our DFT code divides it among the atoms, and another division would give other shares.", "caution": "Some of these results are doubtful; see the notes after them.", "zero_of_the_shifts": "The blank only adds HfO₂ to HfO₂, which should shift nothing, yet its vacuum step lies 0.26 ± 0.05 V from that of the stack with no layer, for an unknown cause. So the zero of these shifts is unsure by about that much, and those from the blank were mostly more negative than the measured ones. This layer's mean shift is negative from the blank and positive from the stack with no layer, so the calculation doesn't show which way it moves a threshold.", "threshold_shift_of_all_cells_V": {"mean": -0.07, "standard_error": 0.075, "cells": 117, "mean_from_the_stack_with_no_layer": 0.19}, "r2SCAN": {"vacuum_step_hafnia_less_silica_eV": -1.061, "slab_gap_eV": 1.291, "highest_filled_state_shares": {"Si": 0.0, "O": 0.94, "Hf": 0.05, "Sn": 0.0, "Tm": 0.0}, "lowest_empty_state_shares": {"Si": 0.04, "O": 0.55, "Hf": 0.02, "Sn": 0.39, "Tm": 0.0}, "threshold_shift_V": -0.96, "largest_force_left_eV_per_angstrom": 1.407, "dopants": {"Sn": {"effective_coordination_number": 5.13, "oxygen_bond_angstrom": 2.057, "share_of_its_oxygens_on_Si": 0.22, "share_of_its_oxygens_on_Hf": 0.7}, "Tm": {"effective_coordination_number": 4.38, "oxygen_bond_angstrom": 2.163, "share_of_its_oxygens_on_Si": 0.91, "share_of_its_oxygens_on_Hf": 0.18}}, "Si_O_Si_bridges": 41, "oxygens_on_one_Si": 14, "O_O_bonds": 0}, "structure_from_the_learned_potentials": {"cell_angstrom": [10.5, 10.5, 29.0], "elements": "Si O O Si O O Si O O O O O O O O O O O Si Si O Si O O O O Si Si O O Si O O Si Si O Si O Si Si O O O O Si Si O O O O O O O Si Si O O O Si Si Si O O Si O O O Si O O O Si O Hf Hf O Hf O O O Hf O O Hf O O O O O O Hf Hf Hf O O O O Hf O Hf Hf O O Hf Hf O O Hf O Hf Hf O Hf O Hf O Hf O O O O O Hf O O Hf O O O Hf O O O O O O O O O O O Hf O Hf O Sn Sn O Tm O O O O O O O O O Sn O O Sn Tm Sn Sn O O", "tags": "11011001011100100110111101100100010001010000011110010010001101101000101011122212211221222112121122221112122112222112111122112212112121122122111211111111111111111111111", "positions_angstrom": [[4.666, 8.004, 10.21], [3.648, 6.851, 9.65], [6.627, 9.704, 5.376], [10.425, 0.754, 11.137], [8.827, 6.38, 12.035], [6.718, 4.893, 7.57], [4.509, 2.993, 8.283], [5.897, 2.916, 9.076], [7.6, 8.615, 7.668], [6.685, 10.39, 15.515], [4.997, 8.696, 14.433], [7.321, 10.023, 10.118], [5.556, 5.339, 5.232], [1.045, 4.351, 5.893], [4.16, 9.535, 9.747], [8.348, 3.036, 8.233], [1.243, 9.675, 5.507], [7.446, 4.811, 10.106], [3.436, 5.036, 14.239], [0.204, 8.68, 6.283], [4.774, 7.895, 11.823], [7.429, 0.476, 11.449], [2.157, 1.128, 15.068], [10.255, 10.345, 9.825], [4.457, 6.346, 7.352], [8.96, 0.922, 11.756], [4.081, 8.022, 13.299], [7.862, 9.688, 6.453], [9.864, 2.401, 6.196], [3.154, 2.105, 11.707], [4.021, 10.445, 8.392], [7.293, 3.114, 5.785], [2.915, 6.08, 5.259], [0.693, 3.522, 9.871], [3.371, 5.82, 8.415], [4.822, 3.277, 6.703], [7.117, 3.914, 8.813], [0.915, 0.093, 12.237], [1.555, 5.878, 6.149], [8.626, 4.967, 11.215], [3.652, 4.265, 8.832], [3.831, 10.454, 5.272], [1.917, 5.953, 7.73], [3.85, 1.557, 8.482], [6.113, 4.17, 6.231], [3.114, 3.709, 11.629], [6.181, 7.746, 9.659], [9.536, 0.757, 16.066], [6.559, 1.79, 11.319], [1.891, 1.73, 6.125], [5.171, 9.845, 7.411], [1.962, 4.24, 10.57], [8.015, 0.734, 6.941], [0.844, 2.901, 6.63], [6.463, 0.609, 14.096], [9.223, 9.119, 5.775], [2.683, 10.059, 7.557], [0.941, 3.118, 8.243], [10.426, 8.779, 9.465], [7.499, 8.619, 9.304], [2.395, 0.167, 6.07], [3.484, 6.599, 13.782], [2.621, 4.215, 13.114], [8.362, 2.306, 6.762], [0.998, 8.13, 10.466], [4.749, 7.971, 5.353], [0.517, 7.113, 5.892], [4.431, 6.442, 5.738], [9.923, 4.455, 10.36], [0.293, 8.938, 7.89], [0.501, 2.147, 10.645], [5.069, 9.499, 5.812], [7.99, 4.184, 12.582], [6.301, 8.963, 19.568], [6.574, 2.18, 19.524], [3.661, 9.03, 21.948], [4.778, 7.281, 22.237], [6.143, 0.278, 23.709], [5.253, 4.808, 17.882], [3.659, 5.535, 21.949], [4.776, 0.28, 22.234], [10.47, 1.664, 18.124], [5.006, 4.613, 14.595], [7.442, 9.024, 23.338], [3.661, 2.032, 21.947], [7.398, 6.086, 17.753], [8.911, 5.527, 21.949], [6.187, 2.024, 21.751], [8.586, 0.274, 23.76], [5.021, 1.262, 13.735], [6.118, 5.448, 16.202], [2.193, 9.028, 23.342], [1.03, 5.453, 19.639], [3.337, 3.782, 23.761], [2.329, 3.71, 19.981], [5.189, 9.434, 17.824], [8.586, 3.773, 23.758], [4.776, 3.783, 22.235], [8.591, 7.276, 23.766], [7.438, 2.023, 23.335], [1.077, 2.078, 19.72], [7.489, 3.888, 19.703], [4.958, 0.104, 20.126], [2.19, 2.03, 23.337], [3.698, 3.668, 18.528], [0.894, 3.781, 23.711], [8.912, 9.024, 21.948], [1.142, 9.074, 19.618], [7.744, 1.924, 17.695], [10.03, 7.276, 22.24], [10.026, 3.775, 22.235], [0.941, 9.019, 21.758], [7.441, 5.525, 23.338], [10.2, 0.25, 20.1], [6.139, 8.62, 16.111], [3.342, 7.283, 23.768], [3.778, 0.329, 18.511], [2.21, 7.281, 19.516], [10.181, 8.97, 18.189], [4.792, 7.069, 16.655], [6.189, 9.022, 21.753], [6.149, 7.276, 23.711], [0.811, 5.506, 16.156], [7.697, 4.37, 15.444], [6.144, 3.779, 23.709], [2.19, 5.531, 23.341], [10.294, 7.234, 20.138], [0.937, 2.024, 21.753], [4.975, 3.818, 20.142], [8.987, 0.217, 18.224], [6.188, 5.526, 21.753], [7.505, 0.28, 19.629], [0.939, 5.524, 21.755], [4.979, 2.017, 18.254], [2.548, 9.279, 17.99], [3.336, 0.282, 23.759], [8.91, 2.023, 21.945], [2.275, 0.352, 19.91], [0.899, 7.275, 23.716], [0.895, 0.28, 23.71], [2.452, 2.053, 17.884], [6.396, 5.547, 19.568], [5.078, 7.29, 19.982], [10.026, 0.275, 22.235], [2.425, 5.263, 18.026], [8.955, 7.295, 18.456], [8.444, 2.503, 15.886], [10.355, 3.778, 20.125], [5.955, 3.162, 12.694], [10.295, 5.824, 17.963], [10.343, 3.411, 15.936], [2.547, 4.712, 15.541], [7.102, 6.946, 15.086], [10.096, 6.082, 14.752], [2.84, 9.045, 13.021], [8.972, 8.034, 9.684], [6.983, 10.2, 12.837], [7.68, 8.851, 17.738], [8.386, 5.756, 13.939], [7.595, 7.328, 19.945], [1.671, 7.253, 16.268], [3.055, 7.314, 17.649], [2.949, 0.726, 13.212], [0.849, 8.458, 12.508], [0.887, 1.723, 16.322], [7.377, 1.988, 14.266], [4.616, 4.284, 11.537]]}, "structure_after_r2SCAN": {"cell_angstrom": [10.5, 10.5, 29.0], "elements": "Si O O Si O O Si O O O O O O O O O O O Si Si O Si O O O O Si Si O O Si O O Si Si O Si O Si Si O O O O Si Si O O O O O O O Si Si O O O Si Si Si O O Si O O O Si O O O Si O Hf Hf O Hf O O O Hf O O Hf O O O O O O Hf Hf Hf O O O O Hf O Hf Hf O O Hf Hf O O Hf O Hf Hf O Hf O Hf O Hf O O O O O Hf O O Hf O O O Hf O O O O O O O O O O O Hf O Hf O Sn Sn O Tm O O O O O O O O O Sn O O Sn Tm Sn Sn O O", "tags": "11011001011100100110111101100100010001010000011110010010001101101000101011122212211221222112121122221112122112222112111122112212112121122122111211111111111111111111111", "positions_angstrom": [[4.575, 8.003, 10.186], [3.573, 6.845, 9.652], [6.627, 9.704, 5.376], [10.374, 0.436, 11.195], [9.294, 6.548, 11.908], [6.718, 4.893, 7.57], [4.509, 2.993, 8.283], [5.893, 2.946, 9.096], [7.6, 8.615, 7.668], [6.5, 10.352, 15.256], [4.457, 8.691, 14.231], [7.318, 9.97, 10.03], [5.556, 5.339, 5.232], [1.045, 4.351, 5.893], [4.122, 9.536, 9.749], [8.348, 3.036, 8.233], [1.243, 9.675, 5.507], [7.566, 4.894, 10.046], [3.581, 4.467, 14.143], [0.204, 8.68, 6.283], [4.521, 7.92, 11.795], [7.455, 0.374, 11.382], [2.143, 0.606, 14.899], [10.183, 10.104, 9.849], [4.457, 6.346, 7.352], [8.979, 0.411, 11.986], [3.779, 7.587, 13.225], [7.862, 9.688, 6.453], [9.864, 2.401, 6.196], [2.787, 1.421, 11.682], [4.021, 10.445, 8.392], [7.293, 3.114, 5.785], [2.915, 6.08, 5.259], [0.665, 3.262, 9.876], [3.371, 5.82, 8.415], [4.822, 3.277, 6.703], [7.117, 3.914, 8.813], [0.773, -0.523, 12.217], [1.555, 5.878, 6.149], [8.842, 5.102, 11.043], [3.652, 4.265, 8.832], [3.831, 10.454, 5.272], [1.917, 5.953, 7.73], [3.85, 1.557, 8.482], [6.113, 4.17, 6.231], [3.014, 3.003, 11.69], [6.102, 7.711, 9.693], [9.466, 0.695, 15.536], [6.967, 1.864, 11.159], [1.891, 1.73, 6.125], [5.171, 9.845, 7.411], [1.976, 3.731, 10.66], [8.015, 0.734, 6.941], [0.844, 2.901, 6.63], [6.31, 0.634, 13.889], [9.223, 9.119, 5.775], [2.683, 10.059, 7.557], [0.941, 3.118, 8.243], [10.32, 8.583, 9.385], [7.424, 8.551, 9.269], [2.395, 0.167, 6.07], [3.695, 5.984, 13.527], [2.634, 3.558, 13.203], [8.362, 2.306, 6.762], [0.836, 7.756, 10.347], [4.749, 7.971, 5.353], [0.517, 7.113, 5.892], [4.431, 6.442, 5.738], [10.078, 4.439, 10.28], [0.293, 8.938, 7.89], [0.177, 1.916, 10.635], [5.069, 9.499, 5.812], [8.183, 4.493, 12.442], [6.075, 8.909, 19.095], [6.298, 2.054, 19.076], [3.303, 8.922, 21.456], [4.42, 7.174, 21.745], [5.785, 0.171, 23.218], [5.219, 4.58, 17.418], [3.301, 5.427, 21.457], [4.418, 0.172, 21.743], [10.281, 1.58, 17.612], [5.173, 4.165, 14.399], [7.084, 8.916, 22.846], [3.303, 1.925, 21.455], [7.428, 5.812, 17.411], [8.553, 5.42, 21.457], [5.829, 1.917, 21.259], [8.228, 0.166, 23.268], [4.895, 1.275, 13.499], [6.162, 5.329, 15.884], [1.835, 8.921, 22.85], [0.84, 5.391, 19.2], [2.979, 3.674, 23.269], [2.091, 3.61, 19.397], [4.904, 9.287, 17.359], [8.228, 3.665, 23.267], [4.418, 3.675, 21.743], [8.233, 7.168, 23.274], [7.08, 1.916, 22.844], [0.804, 2.052, 19.248], [7.272, 3.717, 19.362], [4.676, 0.005, 19.635], [1.832, 1.923, 22.845], [3.499, 3.582, 17.935], [0.536, 3.673, 23.219], [8.555, 8.916, 21.456], [0.892, 9.011, 19.17], [7.606, 1.888, 17.251], [9.672, 7.168, 21.748], [9.668, 3.668, 21.744], [0.584, 8.911, 21.266], [7.083, 5.417, 22.846], [9.878, 0.156, 19.592], [5.965, 8.554, 15.729], [2.984, 7.175, 23.276], [3.496, 0.269, 18.055], [1.922, 7.239, 19.281], [9.958, 8.872, 17.688], [4.904, 6.871, 16.285], [5.831, 8.914, 21.262], [5.791, 7.168, 23.219], [1.131, 5.638, 15.837], [7.921, 4.423, 15.118], [5.786, 3.671, 23.217], [1.832, 5.423, 22.849], [9.954, 7.08, 19.65], [0.579, 1.916, 21.261], [4.698, 3.719, 19.63], [8.798, 0.14, 17.761], [5.83, 5.418, 21.261], [7.223, 0.157, 19.093], [0.581, 5.417, 21.263], [4.768, 1.892, 17.754], [2.352, 9.135, 17.672], [2.979, 0.174, 23.268], [8.552, 1.916, 21.453], [1.981, 0.314, 19.438], [0.541, 7.168, 23.224], [0.537, 0.173, 23.218], [2.251, 1.96, 17.375], [6.226, 5.337, 19.158], [4.689, 7.16, 19.168], [9.669, 0.167, 21.744], [2.39, 5.362, 17.737], [8.75, 7.198, 18.03], [8.498, 2.494, 15.555], [10.098, 3.724, 19.615], [6.182, 3.185, 12.518], [10.306, 5.875, 17.364], [10.42, 3.359, 15.403], [2.78, 4.378, 15.557], [7.133, 6.949, 14.68], [10.526, 6.536, 14.205], [2.227, 8.16, 13.083], [8.866, 7.847, 9.621], [6.685, 10.135, 12.636], [7.443, 8.703, 17.291], [8.656, 5.848, 13.894], [7.244, 7.239, 19.49], [2.172, 7.191, 15.923], [3.285, 7.3, 17.646], [3.057, 0.031, 13.18], [0.465, 7.888, 12.284], [0.815, 1.626, 15.847], [7.299, 1.961, 14.025], [4.483, 3.585, 11.464]]}, "notes_on_the_results": {"known_limit": "Where our DFT code holds a lanthanide's 4f shell in the core, it uses pslibrary's PAW files with an added f projector. That projector was set by agreement with VASP, so a repeat in VASP isn't wholly independent. "}, "run_times": ["melt and quench of 2 cells with the learned potential PET-MAD, 64 runs (167 atoms): 2,134 to 5,450 s each on 4 vCPUs (AMD EPYC, Intel Xeon).", "r²SCAN relaxation in our DFT code, 127 runs (167 atoms): 148 to 1,973 s each on 16 vCPUs (AMD EPYC, Intel Xeon).", "HSE06 single point in our DFT code, 4 runs (167 atoms): 492 to 807 s each on 16 vCPUs (AMD EPYC)."]}